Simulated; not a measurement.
{"title": "Te in place of Si, by its depth in Cl-covered Si(110)", "sort": "surface segregation", "process": "epitaxy on Si from the vapour, or its doping, pretreatment or contamination", "equation": "Te (deep) + Si (shallow) → Te (shallow) + Si (deep)", "surface": "Cl-covered Si(110): unreconstructed. Each dangling bond bears Cl. That layer is crowded, so taking an atom from it also relieves strain.", "series": [{"series": "surface segregation, as the dopant changes (crystal: Si; face: (110); cover: Cl)", "what_changes": "the dopant", "here": "Te"}, {"series": "surface segregation, as the face changes (dopant: Te; crystal: Si; cover: Cl)", "what_changes": "the face", "here": "(110)"}, {"series": "surface segregation, as the cover changes (dopant: Te; crystal: Si; face: (110))", "what_changes": "the cover", "here": "Cl"}, {"series": "surface segregation, as the crystal changes (dopant: Te; face: (110); cover: Cl)", "what_changes": "the crystal", "here": "Si"}], "method": {"slab": "The slab has 9 atomic layers, and was built at the bulk's r²SCAN+rVV10 lattice constants. Its lowest layer is held, as is the underside's ending of H. The top's reconstruction and cover were chosen, and weren't tested against others. The dopant was relaxed from the lattice's sites, and from those with four neighbours in the lattice also with one bond stretched. No other form, such as an interstitial, was searched for. For this record DFT relaxed all but the 24 held atoms of the slab's 132 (Si₁₀₇H₁₂TeCl₁₂), in a periodic cell of 11.53 by 10.87 Å at 90° (1.25 nm²) that is 30 Å high.", "dft": "Plane-wave PAW DFT in our DFT code, with a cutoff of 510 eV (around which the plane waves fade out), a 2×2 mesh of k-points shifted from Γ by 0.5 and 0.5 of a step, Gaussian smearing of 0.02 eV and a dipole correction. Each gas is one molecule in a box, at the same cutoff. Structures were converged on r²SCAN+rVV10's own forces, to 0.03 eV/Å unless a doubt says otherwise, by our optimiser, in which a learned potential only chooses the next point. Each energy is then a single point with a search for lower electronic states, magnetic ones included. The values in HSE06-D3(BJ), rev-vdW-DF2, RPBE and ωB97M-V are such single points on r²SCAN+rVV10's structures, and not those methods' own minima or saddles. RPBE has no dispersion term, so can put a state that dispersion binds, as it does a large adsorbed molecule, far too high.", "search": "Each slab was relaxed by DFT from the built lattice, with no search for rebuilt forms, so a lower form may exist."}, "known_errors": ["This sort of step missed our check against measurements. Against 6 measured segregation enthalpies on Si(001) and Ge(001), r²SCAN+rVV10 was off by 0.29 eV on average (53% of their mean size), and too low in 4. On the same structures the error was 0.30 eV (53%) in HSE06-D3(BJ), 0.26 eV (47%) in rev-vdW-DF2, 0.28 eV (51%) in RPBE. Of 9 differences over 0.3 eV between those cases, r²SCAN+rVV10 had the right sign in 8, and was off by 0.39 eV (72%) on average. The references are all one laboratory's, from growth that may not have reached equilibrium, and no compound was checked.", "On our structures, mostly of non-metals, VASP's single points repeated 133 of r²SCAN+rVV10's barriers to 0.008 eV on average (1% of their mean size), and 159 reaction energies to 0.012 eV (1%). A finer k-mesh moved such values by under 0.01 eV on average (under 1%), and by 0.17 eV at most.", "Segregation energies can depend more on the k-mesh than that average, where the dopant gives a carrier. A dopant can also give its carrier to the surface's own states, and its energy then needn't have levelled off by the deep reference's layer.", "Energies are electronic ones, extrapolated to no smearing, with no zero-point, thermal or entropy terms and no spin–orbit coupling. They hold for this slab and coverage, and the slab's size wasn't varied for this case."], "values": [{"quantity": "segregation energy to the top atomic layer", "definition": "The neutral slab's energy with the Te atom there, less that with it in the sixth atomic layer, so it's negative where the shallower site is favoured. There is one Te atom to 125 Å² of the face, so neither state is the dilute bulk's. In a covered site the Te atom starts bonded to that site's Cl.", "eV": {"r²SCAN+rVV10": -1.23, "HSE06-D3(BJ)": -1.18, "rev-vdW-DF2": -1.24, "RPBE": -1.33}, "agreement": "The slab's 3 methods with dispersion agree on the sign, and span 0.06 eV, or 5% of r²SCAN+rVV10's value. RPBE, without dispersion, has the same sign as r²SCAN+rVV10."}, {"quantity": "segregation energy to the second atomic layer", "definition": "As for the value before, at this site.", "eV": {"r²SCAN+rVV10": -0.24, "HSE06-D3(BJ)": -0.21, "rev-vdW-DF2": -0.37, "RPBE": -0.44}, "agreement": "The slab's 3 methods with dispersion agree on the sign, and span 0.16 eV, or 67% of r²SCAN+rVV10's value. RPBE, without dispersion, has the same sign as r²SCAN+rVV10."}, {"quantity": "segregation energy to the third atomic layer", "definition": "As for the value before, at this site.", "eV": {"r²SCAN+rVV10": 0.0, "HSE06-D3(BJ)": 0.09, "rev-vdW-DF2": -0.03, "RPBE": -0.07}, "agreement": "The slab's 3 methods with dispersion lie on both sides of zero, and span 0.12 eV."}, {"quantity": "segregation energy to the fourth atomic layer", "definition": "As for the value before, at this site.", "eV": {"r²SCAN+rVV10": -0.05, "HSE06-D3(BJ)": -0.03, "rev-vdW-DF2": -0.07, "RPBE": -0.07}, "agreement": "The slab's 3 methods with dispersion agree on the sign, and span 0.04 eV. RPBE, without dispersion, has the same sign as r²SCAN+rVV10."}, {"quantity": "segregation energy to the top atomic layer, with that site's Cl gone to the gas as ½ Cl₂", "definition": "The energy of the slab with a bare Te atom in its top layer and of half a Cl₂ molecule, less that of the wholly covered slab with the Te atom in the sixth atomic layer.", "eV": {"r²SCAN+rVV10": -0.15, "HSE06-D3(BJ)": -0.2, "rev-vdW-DF2": -0.18, "RPBE": -0.68}, "agreement": "The slab's 3 methods with dispersion agree on the sign, and span 0.05 eV, or 33% of r²SCAN+rVV10's value. RPBE, without dispersion, has the same sign as r²SCAN+rVV10."}], "notes": ["HSE06-D3(BJ)'s values are less sure, since the program warned of the state “Te in the top atomic layer, without that site's Cl” (gap may close).", "In HSE06-D3(BJ) the atoms' moments differ much from r²SCAN+rVV10's in the state “Te in the top atomic layer, without that site's Cl”."], "states": {"about": "All of these are r²SCAN+rVV10's, unless a key names another method. An atom's number is its place in the cell, and a bonded neighbour is any atom within about 1.3 times the sum of the covalent radii, which at a saddle can be a mere contact. Bader's charges are left out where their basins were doubtful, and on a slab with covalent bonds between like atoms, where their signs can mislead. Löwdin's are on another scale, and are too positive by the electrons that their orbitals miss, as their mean shows. A slab's gap and edges are those of the whole thin slab at its k-points, surface states and underside included, so they aren't the material's own. Those points omit Γ, so they can overstate even the slab's gap, and serve only to compare states. Where a molecule has no bound empty level, its LUMO is a state of its box. The dipole is the whole cell's, and is positive where its positive end is on top.", "each": [{"state": "Te in the top atomic layer", "formula": "Si₁₀₇H₁₂TeCl₁₂", "forms_relaxed_by_dft": 1, "bonded_neighbours_Å": {"Te5": "Cl131 2.57, Si2 2.60, Si3 2.60, Si17 2.72"}, "loewdin_charges_e": {"Te5": 0.59, "mean of all atoms": 0.04}, "gap_eV": {"r²SCAN+rVV10": 1.43, "HSE06-D3(BJ)": 1.81}, "band_edges_from_the_vacuum_eV": {"r²SCAN+rVV10": {"highest_filled": -6.57, "lowest_empty": -5.13}, "HSE06-D3(BJ)": {"highest_filled": -6.87, "lowest_empty": -5.06}}, "dipole_e_Å": -1.12, "positions_Å": "Si2 3.82 1.38 22.49; Si3 7.71 1.39 22.49; Te5 5.76 2.98 23.14; Si17 5.77 3.97 20.60; Cl131 5.76 2.37 25.63"}, {"state": "Te in the second atomic layer", "formula": "Si₁₀₇H₁₂TeCl₁₂", "forms_relaxed_by_dft": 2, "bonded_neighbours_Å": {"Te17": "Si21 2.59, Si20 2.59, Si29 2.60, Si5 2.79"}, "loewdin_charges_e": {"Te17": 0.43, "mean of all atoms": 0.04}, "gap_eV": {"r²SCAN+rVV10": 0.57, "HSE06-D3(BJ)": 0.87}, "band_edges_from_the_vacuum_eV": {"r²SCAN+rVV10": {"highest_filled": -5.62, "lowest_empty": -5.05}, "HSE06-D3(BJ)": {"highest_filled": -5.87, "lowest_empty": -5.0}}, "dipole_e_Å": -1.04, "positions_Å": "Si5 5.77 2.93 23.44; Te17 5.77 3.83 20.81; Si20 3.75 5.45 20.62; Si21 7.78 5.45 20.62; Si29 5.77 2.66 18.49"}, {"state": "Te in the third atomic layer", "formula": "Si₁₀₇H₁₂TeCl₁₂", "forms_relaxed_by_dft": 2, "bonded_neighbours_Å": {"Te29": "Si27 2.62, Si26 2.62, Si41 2.74, Si17 2.79"}, "loewdin_charges_e": {"Te29": 0.3, "mean of all atoms": 0.05}, "gap_eV": {"r²SCAN+rVV10": 0.36, "HSE06-D3(BJ)": 0.49}, "band_edges_from_the_vacuum_eV": {"r²SCAN+rVV10": {"highest_filled": -5.12, "lowest_empty": -4.76}, "HSE06-D3(BJ)": {"highest_filled": -5.17, "lowest_empty": -4.68}}, "dipole_e_Å": -0.79, "positions_Å": "Si17 5.77 4.30 21.19; Si26 3.67 1.22 18.74; Si27 7.86 1.22 18.74; Te29 5.77 2.80 18.83; Si41 5.77 4.25 16.51"}, {"state": "Te in the fourth atomic layer", "formula": "Si₁₀₇H₁₂TeCl₁₂", "forms_relaxed_by_dft": 2, "bonded_neighbours_Å": {"Te41": "Si44 2.64, Si45 2.64, Si53 2.70, Si29 2.77"}, "loewdin_charges_e": {"Te41": 0.3, "mean of all atoms": 0.05}, "gap_eV": {"r²SCAN+rVV10": 0.34, "HSE06-D3(BJ)": 0.45}, "band_edges_from_the_vacuum_eV": {"r²SCAN+rVV10": {"highest_filled": -5.15, "lowest_empty": -4.81}, "HSE06-D3(BJ)": {"highest_filled": -5.2, "lowest_empty": -4.74}}, "dipole_e_Å": -0.84, "positions_Å": "Si29 5.76 2.47 19.19; Te41 5.77 4.02 16.89; Si44 3.64 5.59 16.81; Si45 7.89 5.59 16.81; Si53 5.76 2.54 14.63"}, {"state": "Te in the sixth atomic layer", "formula": "Si₁₀₇H₁₂TeCl₁₂", "forms_relaxed_by_dft": 2, "bonded_neighbours_Å": {"Te65": "Si68 2.66, Si69 2.66, Si77 2.68, Si53 2.73"}, "loewdin_charges_e": {"Te65": 0.3, "mean of all atoms": 0.05}, "gap_eV": {"r²SCAN+rVV10": 0.32, "HSE06-D3(BJ)": 0.43}, "band_edges_from_the_vacuum_eV": {"r²SCAN+rVV10": {"highest_filled": -5.19, "lowest_empty": -4.87}, "HSE06-D3(BJ)": {"highest_filled": -5.21, "lowest_empty": -4.78}}, "dipole_e_Å": -0.93, "positions_Å": "Si53 5.77 2.49 15.25; Te65 5.77 4.06 13.02; Si68 3.61 5.62 12.99; Si69 7.92 5.62 12.99; Si77 5.77 2.54 10.82"}, {"state": "Te in the top atomic layer, without that site's Cl", "formula": "Si₁₀₇H₁₂TeCl₁₁", "forms_relaxed_by_dft": 1, "bonded_neighbours_Å": {"Te5": "Si17 2.56, Si2 2.58, Si3 2.59"}, "loewdin_charges_e": {"Te5": 0.33, "mean of all atoms": 0.04}, "gap_eV": {"r²SCAN+rVV10": 0.0, "HSE06-D3(BJ)": 0.07}, "dipole_e_Å": -0.44, "positions_Å": "Si2 3.74 1.42 22.48; Si3 7.69 1.42 22.47; Te5 5.71 3.06 22.76; Si17 5.72 4.17 20.46"}, {"state": "Cl₂ in the gas", "formula": "Cl₂", "bonded_neighbours_Å": {"Cl1": "Cl2 1.99"}, "loewdin_charges_e": {"Cl1": 0.05, "mean of all atoms": 0.05}, "homo_lumo_gap_eV": {"r²SCAN+rVV10": 3.47, "HSE06-D3(BJ)": 4.75}}]}, "run_times": ["r²SCAN+rVV10 relaxation in our DFT code, with the learned potential PET-MAD choosing the steps, 10 runs (131 to 132 atoms): 163 to 502 s each on 16 vCPUs (AMD EPYC, Intel Xeon).", "r²SCAN+rVV10 single point in our DFT code, with a search for lower electronic states, 10 runs (131 to 132 atoms): 127 to 573 s each on 16 vCPUs (AMD EPYC, Intel Xeon).", "r²SCAN+rVV10 relaxation of a molecule in our DFT code, with the learned potential PET-MAD choosing the steps (2 atoms): 25 s on 8 vCPUs (AMD EPYC).", "r²SCAN+rVV10 single point of a molecule in our DFT code, with a search for lower electronic states (2 atoms): 19 s on 8 vCPUs (AMD EPYC).", "rev-vdW-DF2 single point in our DFT code, with a search for lower electronic states, 6 runs (131 to 132 atoms): 75 to 244 s each on 16 vCPUs (AMD EPYC, AMD EPYC 9755, Intel Xeon).", "RPBE single point in our DFT code, with a search for lower electronic states, 6 runs (131 to 132 atoms): 53 to 205 s each on 16 vCPUs (AMD EPYC, AMD EPYC 9755, Intel Xeon).", "HSE06-D3(BJ) single point in our DFT code, with a search for lower electronic states, 6 runs (131 to 132 atoms): 535 to 1,173 s each on 16 vCPUs (AMD EPYC, Intel Xeon).", "ωB97M-V single point in our DFT code, with a search for lower electronic states (132 atoms): 2,695 s on 16 vCPUs (AMD EPYC).", "rev-vdW-DF2 single point of a molecule in our DFT code, with a search for lower electronic states (2 atoms): 15 s on 8 vCPUs (Intel Xeon).", "RPBE single point of a molecule in our DFT code, with a search for lower electronic states (2 atoms): 8 s on 8 vCPUs (Intel Xeon).", "HSE06-D3(BJ) single point of a molecule in our DFT code, with a search for lower electronic states (2 atoms): 13 s on 8 vCPUs (Intel Xeon).", "ωB97M-V single point of a molecule in our DFT code, with a search for lower electronic states (2 atoms): 32 s on 8 vCPUs (Intel Xeon)."]}